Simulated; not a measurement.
{"formula": "Pb2GaSbS5", "space_group": "Cmc2_1", "property": "orbital make-up of the electronic states", "method": {"name": "r²SCAN, with Löwdin's projections of the states", "program": "our DFT code", "known_error": "In our tests on 61 crystals, our DFT code and VASP agreed within 0.05 eV on a centre and 1 point on a share nine times in ten, but another choice of orbitals often changes a share by 10 to 60% of itself, and typically moves a centre by 0.1 eV, or by 0.3 for an early metal's d and 0.7 for a metal's p."}, "notes": ["Our DFT code projects the states on free atoms' orbitals, made orthogonal by Löwdin's method, and our own script averages over energy, so counts and shares are approximate.", "A shell's centre is the mean energy of the middle 80% of its filled states, over all its element's atoms, and its marks are the means around their 10% and 90% points. Its count includes its share of the bonds, so a formally empty shell has one too.", "Energies are from the valence-band top, and states are counted down to −17 eV. A shell may have gaps between its marks, so its centre is a mean and needn't be a level. Weight in a distant band can pull a mark far out, and the centre too.", "The shares of the highest filled and the lowest empty state are means over any states that are degenerate with them. Those within 0.3 eV can differ, since a flatter band nearby can outweigh that state.", "The rest of the states lies in shells that aren't named, such as most elements' outer s, or in no orbital, as between the atoms.", "These states are calculated without spin–orbit coupling, which would split Pb 6p and Sb 5p.", "The remaining notes are on the crystal's structure and ground state.", "Without spin–orbit coupling, the gap in r²SCAN of a compound of Pb, Bi or Po can be far wider than the real one, as it is in PbTe and Bi₂Te₃.", "With spin–orbit coupling a gap in r²SCAN is usually too narrow, so it needn't be nearer the real one than the gap without."], "caution": "The crystal's structure or ground state is in some doubt; see the notes after the results.", "structure": {"cell": {"a": 3.924, "b": 17.78, "c": 12.545}, "sites": [["Pb", "4a", 0, 0.1274, 0], ["Pb", "4a", 0, 0.1135, 0.3492], ["Ga", "4a", 0, 0.452, 0.2739], ["Sb", "4a", 0, 0.2003, 0.6467], ["S", "4a", 0, 0.0098, 0.6853], ["S", "4a", 0, 0.2886, 0.0047], ["S", "4a", 0, 0.3272, 0.3144], ["S", "4a", 0, 0.3379, 0.6683], ["S", "4a", 0, 0.4863, 0.9309]], "relaxed_in": "r²SCAN", "starting_structure": "a calculated one from the Alexandria database"}, "values": {"filled_shells": {"Pb 6s": {"electrons_per_atom": 1.9, "centre_eV": -6.98, "lower_mark_eV": -9.1, "upper_mark_eV": -1.6}, "Pb 6p": {"electrons_per_atom": 1.5, "centre_eV": null, "lower_mark_eV": null, "upper_mark_eV": -1.2}, "Ga 4s": {"electrons_per_atom": 1.0, "centre_eV": -7.66, "lower_mark_eV": -13.6, "upper_mark_eV": -4.7}, "Ga 4p": {"electrons_per_atom": 1.7, "centre_eV": null, "lower_mark_eV": null, "upper_mark_eV": -2.1}, "Sb 5s": {"electrons_per_atom": 1.9, "centre_eV": -7.93, "lower_mark_eV": -13.3, "upper_mark_eV": -0.6}, "Sb 5p": {"electrons_per_atom": 2.3, "centre_eV": null, "lower_mark_eV": null, "upper_mark_eV": -1.6}, "S 3p": {"electrons_per_atom": 4.6, "centre_eV": -2.43, "lower_mark_eV": -5.6, "upper_mark_eV": -0.8}}, "shares_within_0.3_eV_of_the_valence_band_top_percent": {"S 3p": 70, "Sb 5s": 13, "Sb 5p": 5, "Pb 6s": 4, "Pb 6p": 4, "Ga 4p": 1, "the rest": 2}, "shares_within_0.3_eV_of_the_conduction_band_bottom_percent": {"Pb 6p": 44, "Sb 5p": 22, "S 3p": 11, "Ga 4s": 2, "Ga 4p": 1, "Pb 6s": 1, "the rest": 18}, "shares_of_the_highest_filled_state_percent": {"S 3p": 68, "Sb 5s": 14, "Pb 6p": 7, "Sb 5p": 6, "Pb 6s": 2, "Ga 4p": 1, "the rest": 2}, "shares_of_the_lowest_empty_state_percent": {"Sb 5p": 41, "Pb 6p": 30, "S 3p": 4, "Ga 4s": 1, "Pb 6s": 1, "Ga 4p": 1, "the rest": 22}}, "ground_state": {"method": "r²SCAN", "program": "our DFT code", "energy_above_hull_meV_per_atom": 25, "magnetic_order": "none"}, "notes_on_the_results": {"notes": ["Part of Pb 6p lies far down, among the s bands, which pull its lower mark down to −12.7 eV, and can pull its centre too, which comes out at −4.00 eV, so neither is given as a value.", "Part of Ga 4p lies far down, among the s bands, which pull its lower mark down to −12.8 eV, and can pull its centre too, which comes out at −6.67 eV, so neither is given as a value.", "Part of Sb 5p lies far down, among the s bands, which pull its lower mark down to −12.0 eV, and can pull its centre too, which comes out at −4.38 eV, so neither is given as a value.", "The remaining notes are on the crystal's structure and ground state.", "The crystal's relaxation moved far from the starting structure."]}, "run_times": {"this_property": ["Our DFT code, r²SCAN single point with density of states (18 atoms, 147 k-points, 1,125-point k-mesh for the density of states): 3.3 min on 16 vCPUs (Intel Xeon)."]}}